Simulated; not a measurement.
{"formula": "ZrTiAg4", "space_group": "P4/mmm", "property": "Bader charges", "method": {"name": "r²SCAN, with Bader's analysis of the density", "program": "our DFT code", "known_error": "In our tests on over 100 crystals, our DFT code's and VASP's mean charges of an element differed by 0.01 e in the median, and by about 0.3 e at most, in perchlorates, where our DFT code's match a calculation with all the electrons."}, "notes": ["Sites are numbered by element in the order of the structure's list, and are given only where an element's atoms differ by 0.05 e or more.", "A Bader charge is not an oxidation state: in a salt it's usually smaller, and in an alloy it also counts how the atoms share the space.", "Our own script averages the atoms' charges, and gives any maximum of the density on a bond between two like atoms of a non-metal or metalloid to those atoms.", "Electrons between the atoms, as in an electride, count as an atom's unless the density has a maximum there.", "The remaining notes are on the crystal's structure and ground state.", "r²SCAN can give a metal moments that are too large, or that the real one lacks, and can choose the wrong order."], "structure": {"cell": {"a": 3.468, "c": 8.969}, "sites": [["Zr", "1a", 0, 0, 0], ["Ti", "1d", 0.5, 0.5, 0.5], ["Ag", "2g", 0, 0, 0.3386], ["Ag", "2h", 0.5, 0.5, 0.1799]], "relaxed_in": "r²SCAN", "starting_structure": "a calculated one from the Open Quantum Materials Database"}, "values": {"mean_charges_e": {"Zr": 1.46, "Ti": 1.34, "Ag": -0.7}, "charges_of_unlike_sites_e": {"Ag1": -0.66, "Ag2": -0.74}, "mean_basin_volumes_Å3": {"Zr": 15.5, "Ti": 11.8, "Ag": 20.2}}, "ground_state": {"method": "r²SCAN", "program": "our DFT code", "energy_above_hull_meV_per_atom": 69, "magnetic_order": "ferrimagnetic"}, "run_times": {"this_property": ["Our DFT code, r²SCAN single point with Bader charges (6 atoms, 784 k-points, spin-polarised): 67 s on 4 vCPUs (AMD EPYC)."]}}